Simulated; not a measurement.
{"formula": "NbGe2", "space_group": "I4/mmm", "property": "optical response and colour of a metal", "method": {"name": "r²SCAN", "program": "dft", "known_error": "In our tests on 21 metals, its reflectance near 633 nm missed the measured one by 4 percentage points in the median, but by 19 to 28 in copper, TiN and AuAl₂, and in an earlier test by 38 in VN."}, "notes": ["The spectrum is that of independent particles, without local fields or spin–orbit coupling. The free electrons' damping isn't calculated, but taken as 0.1 eV. The transitions between bands are smeared by 0.1 eV, and their lifetimes, which would smooth peaks and dips, are left out.", "A reflectance is a flat surface's at normal incidence, and the colour is that of its mirror reflection in daylight. They and ε are means over polarisations. The film is free-standing and has that mean ε, and the sunlight is AM1.5G. The sphere is far smaller than the wavelength, and a value for a range is a mean over photon energy. The dip is the lowest clear local minimum from 390 to 750 nm, and its place is only rough.", "The lowest plasmon is taken as the first energy at which ε₁ rises through zero with an ε₂ under 2, or under 5 if that zero is sharp. The strongest peak of energy loss can lie far higher. Over 8 eV ε₁ often grazes zero, so the plasmon can be many eV wide, and another zero could have counted. Its energy hasn't been tested against measurement."], "values": {"unscreened_plasma_energy_of_free_electrons_eV": 5.43, "least_unscreened_plasma_energy_over_polarisations_eV": 4.58, "polarisation_of_plasmon_and_onset": "across c", "lowest_plasmon_eV": 19.22, "interband_onset_eV": null, "reflectance_percent": {"450 nm": 57, "550 nm": 54, "633 nm": 52, "650 nm": 52}, "permittivity_at_633_nm": {"ε1": 7.9, "ε2": 24}, "dip_in_reflectance": {"wavelength_nm": 630, "reflectance_percent": 52}, "interband_ε2": {"0.5 eV": 13, "0.75 eV": 20, "1 eV": 23, "1.25 eV": 33, "1.5 eV": 34, "2 eV": 23, "3 eV": 25, "5 eV": 11}, "colour_CIELAB": {"L*": 78, "a*": 0, "b*": -3, "C*": 3}, "sunlight_absorbed_by_an_opaque_piece_percent": 42, "daylight_through_a_10_nm_film_percent": 17, "width_of_hyperbolic_range_eV": 0.0, "absorption_of_a_small_sphere_in_water_um2_per_um3": {"400 to 700 nm": 8.9, "700 to 1350 nm": 4.3}, "mean_interband_ε2_from_800_to_2500_nm": 25}, "structure": {"cell": {"a": 3.387, "c": 8.507}, "sites": [["Nb", "2a", 0, 0, 0], ["Ge", "4e", 0, 0, 0.3363]], "relaxed_in": "r²SCAN", "starting_structure": "a calculated one from the Alexandria database"}, "ground_state": {"method": "r²SCAN", "program": "dft", "energy_above_hull_meV_per_atom": 85, "magnetic_order": "none"}, "notes_on_the_results": {"notes": ["The free electrons' plasma energy is 5.43 eV (5.8 across c and 4.6 along c). The plasmon is given for light polarised across c, where the crystal conducts best. That polarisation's ε₁ first rises through zero at 1.03 eV, but with an ε₂ of 24 that is too damped to count as a plasmon. The lowest zero that is sharp, or has little loss, is the plasmon at 19.22 eV.", "Up to 8 eV, the mean ε₂ of the transitions between bands has local peaks of 38 at 1.4 eV, 28 at 2.7 eV and 20 at 5.9 eV. For light polarised across c, the ε₂ of the transitions between bands is already over 1 at 0.3 eV, the lowest energy that is looked at, so no onset is given. A clear window, in which it stays under 1 just above the plasmon, is looked for only where the plasmon lies under 5 eV.", "At 633 nm, depending on the polarisation, it reflects 51% across c and 55% along c, a contrast of 4 points.", "Between 0.5 and 5 eV, a small sphere of it in water absorbs with its most prominent peak at 4.87 eV, where its cross-section for each volume is 46 μm² per μm³ and ε is −2.2 + 11i for the polarisation that absorbs most. The sphere's plasmon needs ε₁ near −3.5 and a small ε₂.", "From 5.37 eV to 5.86 eV, ε₁ is negative for one polarisation and positive for another, and that is the widest of several such stretches. But to count as hyperbolic it has to be larger in size than ε₂ in both, and no such range is 0.05 eV wide. Within that stretch it comes nearest at 5.79 eV, where ε is −1.6 + 17i across c and 2.4 + 24i along c.", "The remaining notes are on the crystal's structure and ground state.", "The crystal lies 85 meV per atom above another structure of this formula, one from the Materials Project in space group P6_222."]}, "run_times": {"this_property": ["r²SCAN single point with independent-particle optics (3 atoms, 1,200 k-points, 300-point k-mesh for the optics, 42 bands, k·p interpolation between the k-points): 24 s on 4 vCPUs (AMD EPYC)."]}}